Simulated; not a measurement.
{"formula": "Al2Te2BrCl", "space_group": "Cm", "property": "relaxed structure and formation energy", "method": {"name": "r²SCAN+rVV10", "program": "dft", "known_error": "On crystals of molecules or chains in our tests, it missed measured formation enthalpies by 0.07 eV per atom and volumes by 3% on average. Its competing phases and elements may have used any of our builds. Put on one zero, their energies agreed within 0.13 meV per atom in nine of ten, but about one magnetic run in fifty ended in another state."}, "notes": ["The values with spin–orbit coupling rest on a further run, with no atom moved. All the others leave it out.", "The hull is built from a list of measured and predicted phases of these elements, in the same method. Most of those were relaxed by a learned potential and then loosely by DFT, which in a few left the potential's cell as it was.", "A label such as Al1 counts that element's sites, in the structure's order.", "The formation energy is relative to fcc Al, trigonal Te, solid Br₂ and Cl₂ molecules.", "Our list of phases has no other structure of this formula, so none was compared.", "The gap in r²SCAN+rVV10 is typically 20 to 30% too narrow, by our tests.", "With spin–orbit coupling a gap in r²SCAN+rVV10 is usually too narrow, so it needn't be nearer the real one than the gap without."], "caution": "Some of these results are doubtful; see the notes after them.", "values": {"formation_energy_eV_per_atom": -0.974, "energy_above_hull_meV_per_atom": 20, "cohesive_energy_eV_per_atom": 3.52, "band_gap_eV": 2.56, "gap_is_direct": false, "least_direct_gap_eV": 2.74, "density_g_per_cm3": 3.68, "volume_Å3_per_atom": 31.91, "magnetic_order": "none", "formation_energy_with_spin_orbit_eV_per_atom": -0.967, "band_gap_with_spin_orbit_eV": 2.36, "least_direct_gap_with_spin_orbit_eV": 2.62, "dimensions_of_bonding": 1, "is_polar": true, "nearest_neighbours_Å": {"Al–Cl": 2.11, "Al–Br": 2.27, "Al–Te": 2.65}, "neighbours": {"Al1": "1 Br at 2.27 Å and 3 Te (2 at 2.65 and 1 at 2.68 Å) [AlBrTe₃ tetrahedron, angles 100 to 118°]", "Al2": "1 Cl at 2.11 Å and 3 Te (2 at 2.65 and 1 at 2.68 Å) [AlClTe₃ tetrahedron, angles 100 to 118°]", "Te1": "3 Al (2 at 2.65 and 1 at 2.68 Å)", "Te2": "3 Al (2 at 2.65 and 1 at 2.68 Å)", "Br": "1 Al at 2.27 Å", "Cl": "1 Al at 2.11 Å"}, "shortest_distances_of_other_pairs_Å": {"Al–Al": 3.3}, "lowest_mixture_of_other_formulas": [{"formula": "AlTeBr", "space_group": "Pnnm", "share_of_atoms": 0.5, "formation_energy_eV_per_atom": -0.87, "structure_is_from": "Alexandria"}, {"formula": "Al2Te3", "space_group": "P2_1/c", "share_of_atoms": 0.278, "formation_energy_eV_per_atom": -0.526, "structure_is_from": "the Materials Project"}, {"formula": "AlCl3", "space_group": "C2/m", "share_of_atoms": 0.222, "formation_energy_eV_per_atom": -1.856, "structure_is_from": "the Materials Project"}], "energy_above_that_mixture_meV_per_atom": 20}, "structure": {"cell": {"a": 15.067, "b": 4.053, "c": 6.277, "beta": 92.32}, "sites": [["Al", "2a", 0, 0, 0], ["Al", "2a", 0.3315, 0, 0.0796], ["Te", "2a", 0.4938, 0, 0.2709], ["Te", "2a", 0.838, 0, 0.8087], ["Br", "2a", 0.1094, 0, 0.7624], ["Cl", "2a", 0.2299, 0, 0.3016]], "relaxed_in": "r²SCAN+rVV10", "before_relaxation": {"source": "a calculated one from the Open Quantum Materials Database", "space_group": "Cm", "cell": {"a": 15.738, "b": 4.098, "c": 7.402, "beta": 94.42}, "sites": [["Al", "2a", 0, 0, 0], ["Al", "2a", 0.3499, 0, 0.1349], ["Te", "2a", 0.5174, 0, 0.2329], ["Te", "2a", 0.8323, 0, 0.9026], ["Br", "2a", 0.0879, 0, 0.7692], ["Cl", "2a", 0.2683, 0, 0.3489]]}}, "notes_on_the_results": {"notes": ["DFT reaches this structure both by itself and after a learned potential has taken the relaxation's first steps. No distortion of lower symmetry was looked for, except any that an order of spins or orbitals brings, so the crystal may be unstable against one.", "The crystal's relaxation moved far from the starting structure.", "Through its 3 Te and 1 Br, Al1 shares edges with 2 Al, and corners with 2 Al (Al–Te–Al 100°). Through its 3 Te and 1 Cl, Al2 shares edges with 2 Al, and corners with 2 Al (Al–Te–Al 100°).", "The strongest bonds, judged by their lengths, form chains, and the shortest contact between those is Br–Cl at 3.48 Å.", "No moments survive from a start with parallel spins.", "The band gap is indirect, from Γ to the zone-boundary point k = (0, 0, 0.5). The least direct gap lies at the zone-boundary point k = (0, 0, 0.5). Here k is in the reciprocal axes of the conventional cell."]}, "run_times": {"relaxation_and_ground_state": ["The learned potential PET-MAD, first guess at the structure, which DFT may not use (6 atoms): 10 s on 4 vCPUs (Intel Xeon).", "r²SCAN+rVV10 single point, 3 runs (6 atoms): from 4 s (36 k-points) to 22 s (48 k-points, spin-polarised) on 4 vCPUs, summing to 45 s.", "r²SCAN+rVV10 relaxation, 3 runs (6 atoms): from 5 s (36 k-points, 2 steps) to 21 s (24 k-points, 8 steps) on 4 vCPUs, summing to 41 s.", "r²SCAN+rVV10 relaxation (6 atoms, 200 k-points, 5 steps): 6 s on 16 vCPUs (AMD EPYC).", "r²SCAN+rVV10 single point with band energies, 2 runs (6 atoms, 48 k-points): 4 s (bands at 21 k-points) and 8 s (bands at 103 k-points) on 4 vCPUs (AMD EPYC).", "r²SCAN+rVV10+SOC single point with band energies, 2 runs (6 atoms, 36 k-points): 3 s (bands at 10 k-points) and 6 s (with a search for the band edges over many further k-points) on 16 vCPUs.", "Together these used 11 vCPU-minutes."]}}